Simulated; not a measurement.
{"formula": "Y4PdSe2S", "space_group": "P2/m", "property": "relaxed structure and formation energy", "method": {"name": "r²SCAN", "program": "dft", "known_error": "On compounds other than oxides and halides in our tests, it missed measured formation enthalpies by 0.06 eV per atom and volumes by 1.6% on average. Its competing phases and elements may have used any of our builds. Put on one zero, their energies agreed within 0.13 meV per atom in nine of ten, but about one magnetic run in fifty ended in another state."}, "notes": ["A learned potential took the relaxation's first steps, and DFT finished it. No distortion of lower symmetry was looked for, except any that an order of spins or orbitals brings, so the crystal may be unstable against one.", "The hull is built from a list of measured and predicted phases of these elements, in the same method. Most of those were relaxed by a learned potential and then loosely by DFT, which in a few left the potential's cell as it was.", "In our tests the cohesive energies of 22 transition metals missed by 0.4 eV per atom on average, and a compound carries its elements' errors in proportion.", "The states at the Fermi level are averaged over about 0.1 eV.", "A label such as Y1 counts that element's sites, in the structure's order.", "Our list of phases has no other structure of this formula, so none was compared."], "values": {"formation_energy_eV_per_atom": -1.784, "energy_above_hull_meV_per_atom": 33, "cohesive_energy_eV_per_atom": 5.36, "band_gap_eV": 0.0, "states_at_fermi_level_per_eV_per_atom": 0.49, "unenhanced_sommerfeld_coefficient_mJ_per_K2_per_mol_of_atoms": 1.15, "density_g_per_cm3": 5.75, "volume_Å3_per_atom": 23.52, "magnetic_order": "none", "dimensions_of_bonding": 3, "is_polar": false, "nearest_neighbours_Å": {"Y–Pd": 2.78, "Y–S": 2.8, "Y–Se": 2.92}, "neighbours": {"Y1": "2 S at 2.80 Å, 1 Pd at 2.86 Å and 3 Se at 2.92 Å", "Y2": "2 Pd at 2.78 Å, 1 S at 2.84 Å and 3 Se at 2.93 Å", "Pd": "6 Y (4 at 2.78 and 2 at 2.86 Å) [octahedron]", "Se1": "6 Y (4 at 2.92 and 2 at 2.93 Å)", "Se2": "6 Y (2 at 2.92 and 4 at 2.93 Å)", "S": "6 Y (4 at 2.80 and 2 at 2.84 Å)"}, "shortest_distances_of_other_pairs_Å": {"Y–Y": 3.9, "Pd–Pd": 3.97}, "lowest_mixture_of_other_formulas": [{"formula": "Y6PdSe5", "space_group": "C2/m", "share_of_atoms": 0.5, "formation_energy_eV_per_atom": -1.854, "structure_is_from": "Alexandria"}, {"formula": "Y4SeS3", "space_group": "P6_3/mmc", "share_of_atoms": 0.333, "formation_energy_eV_per_atom": -2.21, "structure_is_from": "Alexandria"}, {"formula": "YPd", "space_group": "Cmcm", "share_of_atoms": 0.167, "formation_energy_eV_per_atom": -0.921, "structure_is_from": "the Materials Project"}], "energy_above_that_mixture_meV_per_atom": 33}, "structure": {"cell": {"a": 7.088, "b": 3.973, "c": 7.073, "beta": 109.18}, "sites": [["Y", "2m", 0.2375, 0, 0.7425], ["Y", "2n", 0.2333, 0.5, 0.2415], ["Pd", "1a", 0, 0, 0], ["Se", "1e", 0.5, 0.5, 0], ["Se", "1g", 0.5, 0, 0.5], ["S", "1f", 0, 0.5, 0.5]], "relaxed_in": "r²SCAN", "before_relaxation": {"source": "a calculated one from the Alexandria database", "space_group": "P2/m", "cell": {"a": 7.08, "b": 3.991, "c": 7.089, "beta": 108.94}, "sites": [["Y", "2m", 0.2384, 0, 0.7412], ["Y", "2n", 0.2371, 0.5, 0.2466], ["Pd", "1a", 0, 0, 0], ["Se", "1e", 0.5, 0.5, 0], ["Se", "1g", 0.5, 0, 0.5], ["S", "1f", 0, 0.5, 0.5]]}}, "notes_on_the_results": {"notes": ["Through its 3 Se and 2 S, Y1 shares edges with 8 Y, and corners with 9 Y (Y–S/Se–Y 88 to 180°). Through its 3 Se and 1 S, Y2 shares edges with 5 Y, and corners with 10 Y (Y–S/Se–Y 85 to 180°). That count leaves out Pd.", "The formation energy is relative to hcp Y (ferromagnetic in r²SCAN, unlike the real metal; the moments lower that metal by about 40 meV per Y atom), fcc Pd (ferromagnetic in r²SCAN, unlike the real metal; the moments lower that metal by about 10 meV per Pd atom), trigonal Se and orthorhombic S₈.", "No lower state came from starting with parallel or opposed spins."]}, "run_times": {"relaxation_and_ground_state": ["The learned potential PET-MAD, first guess at the structure, which DFT may not use (8 atoms): 15 s on 4 vCPUs (AMD EPYC).", "r²SCAN single point, 9 runs (8 atoms): from 15 s (168 k-points, light settings) to 36 s (168 k-points, spin-polarised, light settings) on 4 vCPUs, summing to 3.5 min.", "r²SCAN single point, 3 runs: from 11 s (8 atoms, 480 k-points) to 26 s (16 atoms, 84 k-points, spin-polarised, light settings) on 16 vCPUs (AMD EPYC), summing to 60 s.", "r²SCAN relaxation, 2 runs (8 atoms): 11 s (224 k-points, 5 steps) and 18 s (480 k-points, 4 steps) on 16 vCPUs (AMD EPYC).", "r²SCAN single point with band energies (8 atoms, 240 k-points, bands at 324 k-points): 16 s on 16 vCPUs (AMD EPYC).", "Together these used 43 vCPU-minutes."]}}